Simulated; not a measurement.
{"formula": "MgO", "space_group": "Fm-3m", "property": "a dopant's or impurity's charge states, levels and formation energy", "of": {"defect": "La on Mg's site"}, "series": ["Guests on Mg's site in MgO (Fm-3m)", "La on Mg's site in different crystals"], "results": {"r²SCAN": {"method": {"name": "r²SCAN supercell at one k-point, searched from several starting structures in PBEsol, corrected for its size, and set against HSE06's band edges, with the energies of the states that are stable or nearly so from a larger supercell of 160 atoms", "program": "VASP 6.6.1 for the supercells and the alignment of the band edges, and our DFT code for the host's permittivities, gap in HSE06 and competing phases, with our own scripts for the search, the relaxations and the size correction", "known_error": "As it's run here, 16 levels of single donors were 0.12 eV from measured ones on average, or 39% of their mean depth. It gave no value for 4 more, which may be the harder ones. The tests of the method as it's run here weren't blind: the calculation, and our rules for which values count, were refined after results on those cases had been seen, though nothing was fitted to them. With earlier builds and no larger supercell, a blind test missed our pass mark on 20 donors, whose depths were 0.15 eV from measured ones on average (75% of the mean depth). Formation energies were checked only for 8 interstitial 3d metals in Si, and were 0.43 eV (16%) from measured ones on average, and mostly too low.", "formation_energies": "They are VASP's, all raised by 0.04 eV, which is our DFT code's difference from it on single points at a charge of +1, each with its own elements. That is because VASP's PAW files here are lighter."}, "values": {"host_band_gap_in_HSE06_eV": 6.54, "stable_charges": [1, 0], "further_charges_may_be_stable": true, "transition_levels": [{"charges": "+1/0", "above_valence_band_eV": null, "below_conduction_band_eV": null}], "formation_energy_with_fermi_level_at_valence_band_top_eV": {"+1": -0.78, "0": null}, "formation_energy_with_fermi_level_in_mid_gap_eV": 2.49, "growth_for_these_energies": {"favours_the_defect": "most", "chemical_potentials_from_elements_at_0_K_eV": {"La": -0.37, "Mg": -0.07}, "in_equilibrium_with": ["solid LaMg₃ from the Materials Project", "solid La₂O₃ from the Materials Project"]}, "unpaired_electrons": {"+1": 0, "0": 1}}, "bader_charges": {"method": "Bader's partition of r²SCAN's density in our DFT code, on VASP's structures and spins, in units of e. They are usually much smaller than formal charges.", "by_the_cell's_charge": {"+1": {"guest": 1.93, "atom_that_it_replaces": 1.74, "nearest_neighbours": [{"element": "O", "count": 6, "mean_charge": -1.63, "in_the_perfect_crystal": -1.74}]}}}, "second_code": {"method": "Our DFT code repeated the stable states in r²SCAN as single points on VASP's structures and spins, with its own PAW files and its own energies of the elements. It then searched each for a lower electronic state, with the spin free and the atoms held. The structures, the band edges, any change in a larger supercell and any hydrogen-like estimate are taken from the first calculation, so those aren't checked. For a localised carrier only the closed shell at its structure was repeated, since its energy is taken from that.", "formation_energy_from_the_elements_in_mid_gap": {"VASP_eV": 2.15, "dft_eV": 2.2, "difference_as_percent": 2.0}, "search_by_charge": {"+1": "It found no state more than 0.05 eV lower."}}}, "HSE06": {"method": {"name": "HSE06 supercell at one k-point, with the atoms relaxed from where r²SCAN left them after a search in PBEsol, and corrected for its size, with r²SCAN's changes of energy in a larger supercell of 160 atoms", "program": "Our DFT code, after the semilocal runs in VASP 6.6.1, with our own scripts for the search, the relaxations and the size correction", "known_error": "As it's run here, 19 levels of single donors were 0.10 eV from measured ones on average, or 32% of their mean depth. It gave no value for 1 more, which may be the harder ones. The tests of the method as it's run here weren't blind: the calculation, and our rules for which values count, were refined after results on those cases had been seen, though nothing was fitted to them. With an earlier build of VASP, no larger supercell and the atoms held, a blind test missed our pass mark on 20 donors, whose depths were 0.13 eV from measured ones on average (59% of the mean depth)."}, "values": {"host_band_gap_eV": 6.54, "stable_charges": null, "transition_levels": [{"charges": "+1/0", "above_valence_band_eV": null, "below_conduction_band_eV": null}]}}, "DD-RSH-CAM": {"method": {"name": "DD-RSH-CAM supercell at one k-point, with the atoms relaxed from where r²SCAN left them after a search in PBEsol, and corrected for its size, with r²SCAN's changes of energy in a larger supercell of 160 atoms", "program": "Our DFT code, after the semilocal runs in VASP 6.6.1, with our own scripts for the search, the relaxations and the size correction", "known_error": "As it's run here, 20 levels of single donors were 0.15 eV from measured ones on average, or 50% of their mean depth, and mostly too deep. The tests of the method as it's run here weren't blind: the calculation, and our rules for which values count, were refined after results on those cases had been seen, though nothing was fitted to them. With an earlier build of VASP, no larger supercell and the atoms held, a blind test missed our pass mark on 17 donors, whose depths were 0.19 eV from measured ones on average (79% of the mean depth)."}, "values": {"host_band_gap_eV": 8.53, "stable_charges": null, "transition_levels": [{"charges": "+1/0", "above_valence_band_eV": null, "below_conduction_band_eV": null}]}}}, "agreement": "This defect has settled charges or levels only in r²SCAN, so no other functional confirms them.", "formation_energy_from_the_elements_in_mid_gap": {"about": "The guest comes from its element at 0 K, and any atom that it replaces returns to its own, so no compound limits their chemical potentials. The Fermi level is in the middle of HSE06's gap, and each method has its own lowest charge there. The elements have r²SCAN's structures and magnetic orders in each method, but for weak moments and moves worth under 0.05 eV, and any change that r²SCAN found in a larger supercell is added in each. Unless it's noted otherwise, the r²SCAN and rev-vdW-DF2 values are VASP's, shifted by our DFT code's difference from it on single points in r²SCAN. The HSE06 value comes from the same code and supercells as its levels, with no dispersion forces. The rev-vdW-DF2 value comes from single points in VASP on r²SCAN's structures and spins, at each charge within 0.5 eV of the lowest in r²SCAN. HSE06's and rev-vdW-DF2's formation energies haven't been checked against measurements. HSE06's value rests on elemental La, and a hybrid is poorly suited to a metal with partly filled d bands.", "r²SCAN": {"program": "VASP, shifted towards our DFT code", "charge": 1, "energy_eV": 2.2}, "HSE06": {"program": "our DFT code", "charge": 1, "energy_eV": 2.05, "by_charge_with_fermi_level_at_valence_band_top_eV": {"+1": -1.22}}, "rev-vdW-DF2": {"program": "VASP, shifted towards our DFT code", "charge": 1, "energy_eV": 2.26}, "agreement": {"on_the_sign": "they agree", "spread_eV": 0.21, "spread_as_percent_of_the_mean_size": 10}}, "explaining_quantities": {"about": "These are for the first supercell, and the charges that came out stable, except those whose energy is only an estimate. Each functional relaxes from the last one's structure, and stops once it's predicted to gain under 8 meV more (16 in r²SCAN, after its first step), so distances may be a few hundredths of an Å off its own minimum, or still the last one's. One k-point can split bonds that should be equal, by as much as 6% for a soft centre in a narrow gap, and so a splitting of that size doesn't show a real distortion. A guest's move off its site may be false too. Orbitals are Kohn–Sham ones at the supercell's one k-point, which misses the band edges, and count from that functional's own valence-band top with no correction for the cell's charge, so they aren't transition levels. The nearest atoms needn't all be bonded.", "host_band_edges_on_r²SCAN's_structure_with_the_mean_potentials_aligned": {"r²SCAN": {"valence_band_top_eV": 0.0, "conduction_band_bottom_eV": 5.66}, "HSE06": {"valence_band_top_eV": -0.84, "conduction_band_bottom_eV": 5.7}}, "host_static_permittivity_in_r²SCAN_principal_values": [9.8, 9.8, 9.8], "r²SCAN": {"moments_and_shares": "within VASP's atomic spheres", "nearest_atoms_of_the_replaced_atom_Å": {"O": [2.1, 2.1, 2.1, 2.1, 2.1, 2.1]}, "by_charge": {"+1": {"nearest_atoms_Å": {"O": [2.28, 2.29, 2.3, 2.3, 2.3, 2.3]}, "guest_off_its_site_Å": 0.01, "largest_move_of_a_host_atom_Å": 0.2, "the_cell's_moment_μB": 0, "highest_filled_orbital": {"eV": -0.23, "percent_on_the_guest": 2}, "lowest_empty_orbital": {"eV": 6.31, "percent_on_the_guest": 1}}, "0": {"is_settled": false, "nearest_atoms_Å": {"O": [2.31, 2.32, 2.32, 2.34, 2.34, 2.34]}, "guest_off_its_site_Å": 0.07, "largest_move_of_a_host_atom_Å": 0.28, "percent_of_the_trapped_carrier_on_the_guest": 62}}}, "HSE06": {"moments_and_shares": "Hirshfeld's and Voronoi's, in our DFT code", "nearest_atoms_of_the_replaced_atom_Å": {"O": [2.1, 2.1, 2.1, 2.1, 2.1, 2.1]}, "by_charge": {"+1": {"is_settled": false, "nearest_atoms_Å": {"O": [2.27, 2.27, 2.28, 2.28, 2.28, 2.28]}, "guest_off_its_site_Å": 0.01, "largest_move_of_a_host_atom_Å": 0.18, "the_cell's_moment_μB": 0, "highest_filled_orbital": {"eV": -0.25, "percent_on_the_guest": 1}, "lowest_empty_orbital": {"eV": 7.21, "percent_on_the_guest": 1}}}}, "DD-RSH-CAM": {"moments_and_shares": "Hirshfeld's and Voronoi's, in our DFT code", "nearest_atoms_of_the_replaced_atom_Å": {"O": [2.1, 2.1, 2.1, 2.1, 2.1, 2.1]}, "by_charge": {"+1": {"is_settled": false, "nearest_atoms_Å": {"O": [2.28, 2.28, 2.28, 2.28, 2.28, 2.29]}, "guest_off_its_site_Å": 0.01, "largest_move_of_a_host_atom_Å": 0.18, "the_cell's_moment_μB": 0, "highest_filled_orbital": {"eV": -0.27, "percent_on_the_guest": 0}, "lowest_empty_orbital": {"eV": 9.25, "percent_on_the_guest": 1}}, "0": {"is_settled": false, "nearest_atoms_Å": {"O": [2.32, 2.33, 2.33, 2.33, 2.33, 2.34]}, "guest_off_its_site_Å": 0.05, "largest_move_of_a_host_atom_Å": 0.28, "the_cell's_moment_μB": 1, "moment_on_the_guest_μB": 0.41, "highest_filled_orbital": {"eV": 6.77, "percent_on_the_guest": 34}, "lowest_empty_orbital": {"eV": 9.31, "percent_on_the_guest": 1}}}}}, "structure": {"host": {"relaxed_in": "r²SCAN", "relaxed_by": "our DFT code", "cell": {"a": 4.204}, "sites": [["Mg", "4a", 0, 0, 0], ["O", "4b", 0.5, 0.5, 0.5]], "starting_structure": "a measured one from the Crystallography Open Database"}, "defect_in_r²SCAN": {"supercell_vectors_Å": [[-6.306, 4.204, 6.306], [-6.306, -6.306, 4.204], [6.306, 4.204, 6.306]], "the_16_nearest_atoms_from_the_guest_by_charge_Å": {"+1": [["O", 0.0, -2.28, 0.0], ["O", 0.0, 0.01, 2.29], ["O", 0.0, 2.3, -0.01], ["O", 2.3, 0.01, -0.01], ["O", 0.0, 0.0, -2.3], ["O", -2.3, 0.01, -0.01], ["Mg", 0.0, -2.17, 2.17], ["Mg", 0.0, -2.17, -2.18], ["Mg", 2.18, -2.17, 0.0], ["Mg", -2.18, -2.17, 0.0], ["Mg", 2.18, 0.01, 2.17], ["Mg", 0.0, 2.18, 2.17], ["Mg", -2.18, 0.01, 2.17], ["Mg", 0.0, 2.18, -2.18], ["Mg", -2.18, 0.0, -2.18], ["Mg", 2.18, 0.0, -2.18]], "0, not settled": [["O", -0.13, -0.13, 2.31], ["O", -0.13, 2.31, -0.14], ["O", 2.31, -0.13, -0.13], ["O", -0.02, -0.03, -2.34], ["O", -2.34, -0.02, -0.02], ["O", -0.02, -2.34, -0.01], ["Mg", 0.0, 2.1, 2.09], ["Mg", 2.1, 2.1, -0.01], ["Mg", 2.1, 0.0, 2.1], ["Mg", -0.05, 2.13, -2.21], ["Mg", -0.05, -2.21, 2.13], ["Mg", -2.21, -0.05, 2.13], ["Mg", 2.14, -2.21, -0.05], ["Mg", -2.21, 2.13, -0.05], ["Mg", 2.14, -0.05, -2.21], ["Mg", -0.04, -2.19, -2.18]]}}}, "notes": {"on all the methods": ["Charges from +1 to −1 were calculated, in a supercell of 78 atoms whose images lie 9.9 Å apart. There, at one mean-value k-point, away from Γ, VASP relaxed 13 defect structures with PBEsol, and then, with r²SCAN, the best at each charge that the defect held. A relaxation stops, often at its first step in the second functional, once it is predicted to gain under 4 meV more in the first or 8 meV in the second (16 after its first step), and that gain is counted. One that runs out of steps may have up to 50 meV left. The size correction (after Kumagai and Oba) uses a static permittivity of 9.8. Of the structures in PBEsol, 4 began from random distortions, at a charge of +1. Where PBEsol left other forms near the best there, the lowest few were relaxed in r²SCAN too. That stage found no clearly lower state that is counted.", "Only the nearest neighbours are listed, so longer bonds may be left out.", "Every value leaves out spin–orbit coupling, which in r²SCAN hardly changes the host's gap.", "The host was relaxed with its symmetry kept. On a coarser k-mesh that both codes took, VASP's gap with the supercell's PAW files differs from our DFT code's in HSE06 by −0.033 eV (−0.5%), and in DD-RSH-CAM by −0.105 eV (−1.2%). The conduction-band bottom is set by our DFT code's gap, so depths below it from VASP's cells would change by as much against VASP's own.", "DD-RSH-CAM's share of exact exchange comes from the electronic permittivity in r²SCAN, and wasn't made self-consistent. Fitted to the screening in the random-phase approximation on r²SCAN's bands, its inverse range is 1.47 Å⁻¹.", "The search can still miss a lower structure. In 91 settled defects of a random sample, twelve further random starting structures at each charge that they held lowered the least energy at some Fermi level by over 0.1 eV in 11, in r²SCAN's first supercell. The median of those falls was 0.4 eV (17% of the gap), and the largest 1.9 eV. Counting unstable charges too, 27 of 424 states fell by over 0.1 eV. This record's values include no such further random structures.", "To scale any error here, 0.1 eV is 1.5% of this crystal's gap in HSE06. The tests and other runs of ours that the methods' notes cite mostly used earlier builds of the programs."], "on r²SCAN": ["Aligned by the mean electrostatic potential, HSE06's valence-band top lies 0.84 eV below r²SCAN's, and its conduction-band bottom 0.04 eV above r²SCAN's, whose gap is 5.66 eV with the supercell's settings. Unless it is said below, a deep level stays put while those edges move, so its depth changes by that edge's shift.", "With r²SCAN, VASP also relaxed the states that are stable or nearly so in a larger supercell, of 160 atoms whose images lie 12.6 Å apart, and corrected them likewise. That changed their energies by −0.09 eV at +1 and −0.08 eV at 0 with the electron trapped. The results include those changes, while the structures and the relaxation that follows a capture are the first cell's. Any other charge takes the change of the nearest one that was repeated without a trapped carrier. Counting from the valence-band top, the first cell alone gave (+1/0) at 6.00 eV. Not all of that is settled.", "It isn't known whether the defect can turn negative.", "At a charge of +1, it has 6 O at 2.29 Å, where Mg had 6 O at 2.10 Å. At a charge of 0 the defect has the localised electron. 62% of its orbital is on one La. The La's 6 bonds to O, of 2.29 Å, lengthen by between 0.02 and 0.07 Å.", "The following capture's numbers are only for information, and aren't settled, since the energy of one of its two charges isn't. At a charge of 0 the defect can capture a hole from the valence-band top, which frees 6.02 eV. The atoms then move, by 1.6 amu^½ Å in mass-weighted distance, and give 1.34 eV to phonons, so the emission peaks at 4.68 eV. Of that relaxation, 0.50 eV is the correction for the cell's size, mostly for the ions' polarisation beyond it. The motion and its forces are only those within the cell. By the forces that set off that motion, the phonons' mean energy is 71 meV, and so the Huang–Rhys factor is 19. That makes the band 0.73 eV wide at half its height in the cold, and 0.78 eV at 300 K. The two states' parabolas cross 4.1 eV up, which is the classical barrier to capture without light. Any error in HSE06's gap passes into these energies.", "Where La has a partly filled d or f shell, its levels are less sure, since r²SCAN misplaces such a shell. At a charge of −1 the extra electrons spread widely from each of the search's usual starting structures that settled in PBEsol, whose conduction band lies too low. So three distorted starting structures were relaxed again at a k-point where that band lies 1.20 eV higher. None gave a settled structure with those electrons localised in the gap. A DX centre isn't ruled out.", "At a charge of 0 the electron settles on La, whose empty 4f levels r²SCAN puts too low, so that charge's energy and levels aren't settled.", "These numbers aren't settled, and are only for information. With the Fermi level at the valence-band top, the formation energy came out at 5.24 eV at a charge of 0. A localised carrier's energy is from an orbital of the distorted cell without it, and moves with its band edge from r²SCAN to HSE06. Counted from the valence-band top, the runs put the level (+1/0) at 6.02 eV.", "O₂ is taken as no richer than at 1000 K and 1 bar, and all else is at 0 K. With the Fermi level less than 0.78 eV above the valence-band top its energy is below zero, so it would form until it had pushed the Fermi level back.", "HSE06 often makes so wide a gap too narrow, by a few tenths of an eV or, in the widest, by over 2 eV, so levels may lie further from one edge or both than is given, and one just inside the true gap may be missed. The edges' error also passes into the formation energies of charged states, and of those with a shallow or localised carrier.", "The chemical potentials rest on energies at 0 K in r²SCAN, by our DFT code, of the elements, the host and any competing phases, each relaxed within its symmetry and searched for lower magnetic states in small cells. Those phases were picked from lists of known and predicted crystals by earlier calculations and learned potentials' estimates, so one may have been missed. Unmeasured cells that seem to be only the host with a little of the guest weren't counted."], "on HSE06": ["Our DFT code then relaxed the perfect cell and two of the defect's structures in HSE06, on the same lattice. The perfect cell's atoms hardly moved. The valence-band top is the perfect cell's highest level, moved by HSE06's step from its k-point to the true top, and the gap of 6.5 eV is HSE06's by our DFT code.", "The study in r²SCAN has these doubts. At a charge of 0 the electron settles on La, whose empty 4f levels r²SCAN puts too low, so that charge's energy and levels aren't settled. The hybrid started only from its structures, so a level beside a charge of 0 isn't settled here either.", "At each structure's end our DFT code searched for a lower electronic state, with the net spin free. The atoms were held in that search, so it can miss a state that is lower only once they have moved. For the states that count it found none more than 0.03 eV lower.", "With r²SCAN, VASP also relaxed the states that are stable or nearly so in a larger supercell, of 160 atoms whose images lie 12.6 Å apart, and corrected them likewise. That changed their energies by −0.09 eV at +1 and −0.08 eV at 0. HSE06 wasn't run in that cell, and its energies at those charges are given the same changes. Any other charge takes the change of the nearest one that was repeated without a trapped carrier. Where its own electron is spread and not trapped, that state takes the change of the one without it.", "As the Fermi level rises through the gap, the defect's charge seems to go from +1 to 0. (+1/0) isn't settled: at a charge of 0, the study in r²SCAN, with self-interaction taken out, traps its electron, and the hybrid binds it less than that study does, and by under 0.6 eV if at all, starting from a structure from that study. It isn't known whether the defect can turn negative.", "Counting from the valence-band top, the study from r²SCAN's energies, in the same gap, has (+1/0) at 6.02 eV. That study's energy at a charge of 0 isn't plain r²SCAN's, whose self-interaction tends to spread a carrier. The trapped electron's energy is taken from its orbital, as calculated in the same structure without that carrier. Not all of that study's levels are settled.", "At a charge of +1, it has 6 O at 2.28 Å, where Mg had 6 O at 2.10 Å.", "The defect's own relaxation in HSE06 gained 0.02 eV at +1. With self-interaction taken out, the study in r²SCAN traps an electron 0.52 eV from the conduction-band bottom, at a charge of 0. Methods can differ by half an eV or more on such a carrier, even on one structure.", "Where La has a partly filled d or f shell, its levels are less sure, since its starting structures and spins come from semilocal functionals, and a hybrid too can misplace such a shell. At a charge of −1 the extra electrons spread widely from each of the search's usual starting structures that settled in PBEsol, whose conduction band lies too low. So three distorted starting structures were relaxed again at a k-point where that band lies 1.20 eV higher. None gave a settled structure with those electrons localised in the gap. A DX centre isn't ruled out.", "These further numbers aren't settled. A state at a charge of 0 isn't counted, since a carrier is bound less than in r²SCAN with its self-interaction taken out. If it is counted, then by HSE06's own states, at +1 and 0, (+1/0) lies 0.23 eV inside the conduction band.", "No starting structure put a second electron into the first one's distortion, so a state with two may lie lower than any here, which would deepen its level or add one.", "HSE06 often makes so wide a gap too narrow, by a few tenths of an eV or, in the widest, by over 2 eV, so levels may lie further from one edge or both than is given, and one just inside the true gap may be missed."], "on DD-RSH-CAM": ["Our DFT code then relaxed the perfect cell and two of the defect's structures in DD-RSH-CAM, on the same lattice. The perfect cell's atoms hardly moved. The valence-band top is the perfect cell's highest level, moved by DD-RSH-CAM's step from its k-point to the true top, and the gap of 8.5 eV is DD-RSH-CAM's by our DFT code. DD-RSH-CAM's share of exact exchange falls from 100% at short range to 33% at long range, which is the inverse of the crystal's electronic permittivity, and is half way between at 0.3 Å.", "The study in r²SCAN has these doubts. At a charge of 0 the electron settles on La, whose empty 4f levels r²SCAN puts too low, so that charge's energy and levels aren't settled. The hybrid started only from its structures, so a level beside a charge of 0 isn't settled here either.", "At each structure's end our DFT code searched for a lower electronic state, with the net spin free. The atoms were held in that search, so it can miss a state that is lower only once they have moved. For the states that count it found none more than 0.03 eV lower.", "With r²SCAN, VASP also relaxed the states that are stable or nearly so in a larger supercell, of 160 atoms whose images lie 12.6 Å apart, and corrected them likewise. That changed their energies by −0.09 eV at +1 and −0.08 eV at 0. DD-RSH-CAM wasn't run in that cell, and its energies at those charges are given the same changes. Any other charge takes the change of the nearest one that was repeated without a trapped carrier. Where its own electron is spread and not trapped, that state takes the change of the one without it.", "As the Fermi level rises through the gap, the defect's charge seems to go from +1 to 0. (+1/0) isn't settled, and came out 8.17 eV above the valence-band top and 0.35 eV below the conduction-band bottom. No negative state was found to be stable in the gap (but no starting structure put a second electron into the first one's distortion).", "Counting from the valence-band top, the study from r²SCAN's energies, in HSE06's gap of 6.5 eV, has (+1/0) at 6.02 eV. That puts (+1/0) 0.52 eV below HSE06's conduction-band bottom. That study's energy at a charge of 0 isn't plain r²SCAN's, whose self-interaction tends to spread a carrier. The trapped electron's energy is taken from its orbital, as calculated in the same structure without that carrier. Not all of that study's levels are settled.", "At a charge of +1, it has 6 O at 2.28 Å, where Mg had 6 O at 2.10 Å. At a charge of 0, with one unpaired electron and 42% of the atoms' spin on one La, it has 6 O at 2.33 Å, where Mg had 6 O at 2.10 Å.", "The defect's own relaxation in DD-RSH-CAM gained 0.03 eV at +1 and 0.02 eV at 0. With self-interaction taken out, the study in r²SCAN traps an electron 0.52 eV from the conduction-band bottom, at a charge of 0. Methods can differ by half an eV or more on such a carrier, even on one structure.", "The following capture's numbers are only for information, and aren't settled, since its level isn't. At a charge of 0 the defect can capture a hole from the valence-band top, which frees 8.17 eV. The atoms then move, by 1.5 amu^½ Å in mass-weighted distance, and give 1.40 eV to phonons, so the emission peaks at 6.77 eV. Of that relaxation, 0.51 eV is the correction for the cell's size, mostly for the ions' polarisation beyond it. The motion and its forces are only those within the cell. By the forces that set off that motion, the phonons' mean energy is 74 meV, and so the Huang–Rhys factor is 19. That makes the band 0.76 eV wide at half its height in the cold, and 0.80 eV at 300 K. The two states' parabolas cross 8.2 eV up, which is the classical barrier to capture without light. Any error in DD-RSH-CAM's gap passes into these energies.", "Where La has a partly filled d or f shell, its levels are less sure, since its starting structures and spins come from semilocal functionals, and a hybrid too can misplace such a shell. At a charge of −1 the extra electrons spread widely from each of the search's usual starting structures that settled in PBEsol, whose conduction band lies too low. So three distorted starting structures were relaxed again at a k-point where that band lies 1.20 eV higher. None gave a settled structure with those electrons localised in the gap. A DX centre isn't ruled out.", "In our tests on oxides of Zn, Cd or main-group metals, DD-RSH-CAM's gap was usually wider than the measured one, in nine of them by 0.7 eV on average. So this gap may be too wide, and levels may lie nearer one edge or both than is given."]}, "run_times": ["HSE06 single point, with a search for lower states, in our DFT code (78 atoms): 170 s on 8 vCPUs (AMD EPYC).", "HSE06 relaxation, with a search for lower states, in our DFT code (78 atoms): 87 s on 8 vCPUs (AMD EPYC).", "HSE06 band edges of the host in our DFT code (2 atoms): 5 s on 16 vCPUs (AMD EPYC).", "HSE06 relaxation, with a search for lower states, in our DFT code, 2 runs (78 atoms): 18 to 22 s each on one H200.", "DD-RSH-CAM single point, with a search for lower states, in our DFT code (78 atoms): 275 s on 8 vCPUs (AMD EPYC).", "DD-RSH-CAM relaxation, with a search for lower states, in our DFT code (78 atoms): 150 s on 8 vCPUs (AMD EPYC).", "DD-RSH-CAM band edges of the host in our DFT code (2 atoms): 6 s on 16 vCPUs (AMD EPYC).", "DD-RSH-CAM relaxation, with a search for lower states, in our DFT code, 2 runs (78 atoms): 20 to 29 s each on one H200.", "DD-RSH-CAM single point, with a search for lower states, in our DFT code (78 atoms): 11 s on one H200.", "HSE06 single point of a reference in our DFT code, 2 runs (2 to 4 atoms): 24 to 67 s each on 8 vCPUs (AMD EPYC).", "r²SCAN single point, with a search for lower states, in our DFT code, 3 runs (78 atoms): 35 to 50 s each on 8 vCPUs (AMD EPYC, Intel Xeon).", "r²SCAN single point of a reference in our DFT code, 2 runs (2 to 4 atoms): 4 to 5 s each on 8 vCPUs (AMD EPYC)."]}